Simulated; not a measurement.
{"formula": "HfAgZn14", "space_group": "Amm2", "property": "plasma frequency and Fermi velocity", "method": {"name": "r²SCAN", "program": "The DFT code and BoltzTraP2 26.3.1", "known_error": "In our tests on 28 metals, its plasma frequencies missed the measured ones by 13% in the median and were mostly too high, most of all in the magnets Fe and FeSn, at 1.7 and 2.6 times the measured."}, "notes": ["BoltzTraP2 interpolated the bands from 981 irreducible k-points. The sums over the Fermi surface are at 300 K, without spin–orbit coupling. The plasma frequency is Drude's, unscreened. All electrons are taken to have one mean free path λ, which isn't calculated. Correlations that make electrons heavier are left out."], "values": {"plasma_frequency_eV": 4.82, "rms_fermi_velocity_1e5_m_per_s": 7.59, "resistivity_times_mean_free_path_1e-16_ohm_m2": 17.7, "lowest_plasma_frequency_eV": 4.44, "highest_plasma_frequency_eV": 5.23, "resistivity_times_mean_free_path_along_best_axis_1e-16_ohm_m2": 16.5, "resistivity_times_mean_free_path_along_worst_axis_1e-16_ohm_m2": 18.9}, "structure": {"cell": {"a": 8.428, "b": 6.283, "c": 9.162}, "sites": [["Hf", "2a", 0, 0, 0], ["Ag", "2a", 0, 0, 0.4391], ["Zn", "2b", 0.5, 0, 0.414], ["Zn", "2b", 0.5, 0, 0.9815], ["Zn", "4c", 0.2456, 0, 0.2419], ["Zn", "4c", 0.2574, 0, 0.8044], ["Zn", "4d", 0, 0.205, 0.7212], ["Zn", "4e", 0.5, 0.2116, 0.7006], ["Zn", "8f", 0.2581, 0.2153, 0.5252]], "relaxed_in": "r²SCAN", "starting_structure": "a calculated one from the Alexandria database"}, "ground_state": {"method": "r²SCAN", "program": "dft", "energy_above_hull_meV_per_atom": 77, "magnetic_order": "none"}, "notes_on_the_results": {"notes": ["The plasma frequency is 5.23 eV along c, 4.75 along b and 4.44 along a, with a root mean square of 4.82. On their own k-mesh, these sums have 0.23 states per eV and atom at the Fermi level.", "The resistivity times λ is 16.5 × 10⁻¹⁶ Ω m² along c, 17.8 along a and 18.9 along b, with a harmonic mean of 17.7."]}, "run_times": {"this_property": ["r²SCAN single point with band energies, 7 runs (16 atoms, 245 k-points): from 25 s (bands at 64 k-points) to 2.4 min (bands at 981 k-points) on 16 vCPUs, summing to 9.2 min.", "BoltzTraP2, band interpolation and Boltzmann transport, 4 runs (16 atoms): from 5 s (7 bands, 64 irreducible k-points) to 10 s (8 bands, 981 irreducible k-points) on 4 vCPUs (AMD EPYC), summing to 29 s.", "Together these used 2.5 vCPU-hours."]}}